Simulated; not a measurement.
{"series": "Ions by the loss of F from ZrF(OH)ₙ, in the gas", "what_changes": "the number of OH ligands, n", "about": "These values are gathered from the members' own records, and the series may have further members that aren't given here. A pair of members is compared in the methods that have both. The methods disagree on it if two put it in opposite orders, each by more than any stated margin, and it's otherwise too close to tell if one is within that margin. Signs are counted likewise. A percentage is null where the mean size is within the margin. Agreement between methods doesn't show that they're right.", "quantities": [{"quantity": "the threshold at 0 K of dissociative attachment, with the electron on what is lost, in eV", "methods_and_checks": ["A threshold is the least energy that an electron has to bring for the parts at rest, with no barrier or resonance calculated, and a negative one means that the step gives out energy. Single points in PySCF, in a triple-zeta basis with diffuse functions (quadruple zeta for CCSD(T)), on ωB97X-D3(BJ) structures, with a shared spin–orbit shift and, unless the value is vertical, zero-point energy. A member may never have been made. Each ion has the lowest form that any start reached. Other isomers weren't searched for, and may lie lower. Thresholds of attachment aren't checked against measurements."], "members": [{"member": "e⁻ + ZrF → Zr + F⁻", "note": "The methods disagree on the spin of ZrF: the quartet is lower in PBE0-D3(BJ) and r²SCAN-D4, by up to 0.18 eV. The relaxed ZrF is taken as the doublet in every method. In the reference determinant of B2GP-PLYP-D3(BJ), ZrF is a mixture of spins (⟨S²⟩ is 0.92, against 0.75 for a pure doublet), which makes B2GP-PLYP-D3(BJ) less sure. Its own record has more doubts.", "ωB97M-V": 3.02, "PBE0-D3(BJ)": 3.06, "r²SCAN-D4": 3.21, "B2GP-PLYP-D3(BJ)": 2.95, "CCSD(T)": 3.09}, {"member": "e⁻ + ZrF(OH) → Zr(OH) + F⁻", "note": "The singlet of ZrF(OH) lies too close to its triplet to be sure of its spin. In the reference determinant of B2GP-PLYP-D3(BJ), Zr(OH) is a mixture of spins (⟨S²⟩ is 0.98, against 0.75 for a pure doublet), which makes B2GP-PLYP-D3(BJ) less sure.", "ωB97M-V": 3.24, "PBE0-D3(BJ)": 3.52, "r²SCAN-D4": 3.58, "B2GP-PLYP-D3(BJ)": 3.33, "CCSD(T)": 3.19}, {"member": "e⁻ + ZrF(OH)2 → Zr(OH)2 + F⁻", "note": "The methods disagree on the spin of Zr(OH)2: the singlet is lower in ωB97M-V, by up to 0.05 eV. The relaxed Zr(OH)2 is taken as the triplet in every method.", "ωB97M-V": 3.67, "PBE0-D3(BJ)": 3.59, "r²SCAN-D4": 3.65, "B2GP-PLYP-D3(BJ)": 3.62, "CCSD(T)": 3.67}, {"member": "e⁻ + ZrF(OH)3 → Zr(OH)3 + F⁻", "ωB97M-V": 3.36, "PBE0-D3(BJ)": 3.32, "r²SCAN-D4": 3.37, "B2GP-PLYP-D3(BJ)": 3.32, "CCSD(T)": 3.36}], "agreement": {"margin": 0.05, "all methods": {"on_each_member's_sign": {"agree": 4, "disagree": 0}, "on_each_pair's_order": {"agree": 5, "disagree": 1}}, "PBE0-D3(BJ) against ωB97M-V": {"on_each_member's_sign": {"agree": 4, "disagree": 0}, "on_each_pair's_order": {"agree": 5, "disagree": 1}, "mean_difference": 0.05, "mean_absolute_difference_as_percent_of_the_mean_size": 3.3, "mean_absolute_difference_in_changes_between_members_as_percent_of_their_mean_size": 56.0}, "r²SCAN-D4 against ωB97M-V": {"on_each_member's_sign": {"agree": 4, "disagree": 0}, "on_each_pair's_order": {"agree": 5, "disagree": 1}, "mean_difference": 0.13, "mean_absolute_difference_as_percent_of_the_mean_size": 4.2, "mean_absolute_difference_in_changes_between_members_as_percent_of_their_mean_size": 60.9}, "B2GP-PLYP-D3(BJ) against ωB97M-V": {"on_each_member's_sign": {"agree": 4, "disagree": 0}, "on_each_pair's_order": {"agree": 5, "disagree": 0, "too_close_to_tell": 1}, "mean_difference": -0.0175, "mean_absolute_difference_as_percent_of_the_mean_size": 1.9, "mean_absolute_difference_in_changes_between_members_as_percent_of_their_mean_size": 23.7}, "CCSD(T) against ωB97M-V": {"on_each_member's_sign": {"agree": 4, "disagree": 0}, "on_each_pair's_order": {"agree": 6, "disagree": 0}, "mean_difference": 0.005, "mean_absolute_difference_as_percent_of_the_mean_size": 0.9, "mean_absolute_difference_in_changes_between_members_as_percent_of_their_mean_size": 17.4}}}, {"quantity": "the threshold at 0 K of dissociative ionisation, in eV", "methods_and_checks": ["A threshold is the least energy that an electron has to bring for the parts at rest, with no barrier or resonance calculated, and a negative one means that the step gives out energy. Single points in PySCF, in a triple-zeta basis with diffuse functions (quadruple zeta for CCSD(T)), on ωB97X-D3(BJ) structures, with a shared spin–orbit shift and, unless the value is vertical, zero-point energy. A member may never have been made. Each ion has the lowest form that any start reached. Other isomers weren't searched for, and may lie lower. The check that follows covers only the members that are marked as within it. On 16 measured thresholds of dissociative ionisation (of halomethanes, three hydrides and three carbonyls), ωB97M-V is off by a mean of 0.25 eV (2.1%), which passes the limit of 3% that was set beforehand, as do its trends."], "members": [{"member": "e⁻ + ZrF → Zr⁺ + F + 2 e⁻", "note": "The methods disagree on the spin of ZrF: the quartet is lower in PBE0-D3(BJ) and r²SCAN-D4, by up to 0.18 eV. The relaxed ZrF is taken as the doublet in every method. In the reference determinant of B2GP-PLYP-D3(BJ), ZrF is a mixture of spins (⟨S²⟩ is 0.92, against 0.75 for a pure doublet), which makes B2GP-PLYP-D3(BJ) less sure. Its own record has more doubts.", "ωB97M-V": 12.92, "PBE0-D3(BJ)": 12.6, "r²SCAN-D4": 12.85, "B2GP-PLYP-D3(BJ)": 12.82, "CCSD(T)": 13.06}, {"member": "e⁻ + ZrF(OH) → Zr(OH)⁺ + F + 2 e⁻", "note": "The singlet of ZrF(OH) lies too close to its triplet to be sure of its spin.", "ωB97M-V": 12.78, "PBE0-D3(BJ)": 12.73, "r²SCAN-D4": 12.87, "B2GP-PLYP-D3(BJ)": 12.81, "CCSD(T)": 12.88}, {"member": "e⁻ + ZrF(OH)2 → Zr(OH)2⁺ + F + 2 e⁻", "ωB97M-V": 13.05, "PBE0-D3(BJ)": 12.93, "r²SCAN-D4": 13.05, "B2GP-PLYP-D3(BJ)": 13.09, "CCSD(T)": 13.16}, {"member": "e⁻ + ZrF(OH)3 → Zr(OH)3⁺ + F + 2 e⁻", "ωB97M-V": 13.02, "PBE0-D3(BJ)": 12.87, "r²SCAN-D4": 12.99, "B2GP-PLYP-D3(BJ)": 13.03, "CCSD(T)": 13.1}], "agreement": {"margin": 0.05, "all methods": {"on_each_member's_sign": {"agree": 4, "disagree": 0}, "on_each_pair's_order": {"agree": 3, "disagree": 1, "too_close_to_tell": 2}}, "PBE0-D3(BJ) against ωB97M-V": {"on_each_member's_sign": {"agree": 4, "disagree": 0}, "on_each_pair's_order": {"agree": 4, "disagree": 1, "too_close_to_tell": 1}, "mean_difference": -0.16, "mean_absolute_difference_as_percent_of_the_mean_size": 1.2, "mean_absolute_difference_in_changes_between_members_as_percent_of_their_mean_size": 92.3}, "r²SCAN-D4 against ωB97M-V": {"on_each_member's_sign": {"agree": 4, "disagree": 0}, "on_each_pair's_order": {"agree": 4, "disagree": 0, "too_close_to_tell": 2}, "mean_difference": -0.0025, "mean_absolute_difference_as_percent_of_the_mean_size": 0.4, "mean_absolute_difference_in_changes_between_members_as_percent_of_their_mean_size": 56.0}, "B2GP-PLYP-D3(BJ) against ωB97M-V": {"on_each_member's_sign": {"agree": 4, "disagree": 0}, "on_each_pair's_order": {"agree": 4, "disagree": 0, "too_close_to_tell": 2}, "mean_difference": -0.005, "mean_absolute_difference_as_percent_of_the_mean_size": 0.3, "mean_absolute_difference_in_changes_between_members_as_percent_of_their_mean_size": 48.4}, "CCSD(T) against ωB97M-V": {"on_each_member's_sign": {"agree": 4, "disagree": 0}, "on_each_pair's_order": {"agree": 4, "disagree": 0, "too_close_to_tell": 2}, "mean_difference": 0.108, "mean_absolute_difference_as_percent_of_the_mean_size": 0.8, "mean_absolute_difference_in_changes_between_members_as_percent_of_their_mean_size": 20.9}}}, {"quantity": "the threshold at 0 K of dissociative attachment, with the electron on what remains, in eV", "methods_and_checks": ["A threshold is the least energy that an electron has to bring for the parts at rest, with no barrier or resonance calculated, and a negative one means that the step gives out energy. Single points in PySCF, in a triple-zeta basis with diffuse functions (quadruple zeta for CCSD(T)), on ωB97X-D3(BJ) structures, with a shared spin–orbit shift and, unless the value is vertical, zero-point energy. A member may never have been made. Each ion has the lowest form that any start reached. Other isomers weren't searched for, and may lie lower. Thresholds of attachment aren't checked against measurements."], "members": [{"member": "e⁻ + ZrF → Zr⁻ + F", "note": "The methods disagree on the spin of ZrF: the quartet is lower in PBE0-D3(BJ) and r²SCAN-D4, by up to 0.18 eV. The relaxed ZrF is taken as the doublet in every method. In the reference determinant of B2GP-PLYP-D3(BJ), ZrF is a mixture of spins (⟨S²⟩ is 0.92, against 0.75 for a pure doublet), which makes B2GP-PLYP-D3(BJ) less sure. Its own record has more doubts.", "ωB97M-V": 6.07, "PBE0-D3(BJ)": 5.67, "r²SCAN-D4": 5.82, "B2GP-PLYP-D3(BJ)": 6.11, "CCSD(T)": 6.12}, {"member": "e⁻ + ZrF(OH) → Zr(OH)⁻ + F", "note": "The singlet of ZrF(OH) lies too close to its triplet to be sure of its spin. In the reference determinant of B2GP-PLYP-D3(BJ), Zr(OH)⁻ is a mixture of spins (⟨S²⟩ is 2.21, against 2.00 for a pure triplet), which makes B2GP-PLYP-D3(BJ) less sure.", "ωB97M-V": 6.14, "PBE0-D3(BJ)": 6.11, "r²SCAN-D4": 6.26, "B2GP-PLYP-D3(BJ)": 6.31, "CCSD(T)": 6.09}, {"member": "e⁻ + ZrF(OH)2 → Zr(OH)2⁻ + F", "ωB97M-V": 6.35, "PBE0-D3(BJ)": 6.37, "r²SCAN-D4": 6.53, "B2GP-PLYP-D3(BJ)": 6.39, "CCSD(T)": 6.28}, {"member": "e⁻ + ZrF(OH)3 → Zr(OH)3⁻ + F", "ωB97M-V": 6.47, "PBE0-D3(BJ)": 6.33, "r²SCAN-D4": 6.48, "B2GP-PLYP-D3(BJ)": 6.4, "CCSD(T)": 6.33}], "agreement": {"margin": 0.05, "all methods": {"on_each_member's_sign": {"agree": 4, "disagree": 0}, "on_each_pair's_order": {"agree": 4, "disagree": 0, "too_close_to_tell": 2}}, "PBE0-D3(BJ) against ωB97M-V": {"on_each_member's_sign": {"agree": 4, "disagree": 0}, "on_each_pair's_order": {"agree": 5, "disagree": 0, "too_close_to_tell": 1}, "mean_difference": -0.137, "mean_absolute_difference_as_percent_of_the_mean_size": 2.4, "mean_absolute_difference_in_changes_between_members_as_percent_of_their_mean_size": 97.2}, "r²SCAN-D4 against ωB97M-V": {"on_each_member's_sign": {"agree": 4, "disagree": 0}, "on_each_pair's_order": {"agree": 5, "disagree": 0, "too_close_to_tell": 1}, "mean_difference": 0.015, "mean_absolute_difference_as_percent_of_the_mean_size": 2.2, "mean_absolute_difference_in_changes_between_members_as_percent_of_their_mean_size": 99.3}, "B2GP-PLYP-D3(BJ) against ωB97M-V": {"on_each_member's_sign": {"agree": 4, "disagree": 0}, "on_each_pair's_order": {"agree": 5, "disagree": 0, "too_close_to_tell": 1}, "mean_difference": 0.045, "mean_absolute_difference_as_percent_of_the_mean_size": 1.3, "mean_absolute_difference_in_changes_between_members_as_percent_of_their_mean_size": 51.1}, "CCSD(T) against ωB97M-V": {"on_each_member's_sign": {"agree": 4, "disagree": 0}, "on_each_pair's_order": {"agree": 4, "disagree": 0, "too_close_to_tell": 2}, "mean_difference": -0.0525, "mean_absolute_difference_as_percent_of_the_mean_size": 1.2, "mean_absolute_difference_in_changes_between_members_as_percent_of_their_mean_size": 41.8}}}]}